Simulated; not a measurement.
{"formula": "RuSe2", "space_group": "Pa-3", "property": "relaxed structure and ground state", "method": {"name": "r²SCAN-L", "program": "VASP 6.6.1", "in_general": "The crystal is relaxed with density functional theory in VASP, a plane-wave PAW code, using r²SCAN-L, a meta-GGA functional that takes the density's Laplacian in place of the orbitals' kinetic energy, with spin. DFT starts from a learned potential's guess (PET-MAD or PET-OMat) where that lies near the starting structure, and from the starting structure too where the guess goes far. A few collinear magnetic orders are tried wherever a moment survives, and the relaxation keeps the starting symmetry unless such an order lowers it. All this is at 0 K, for perfectly ordered crystals, without zero-point energy, spin–orbit coupling, a Hubbard U or long-range dispersion forces. VASP gives the energies, forces and stresses, and our own optimiser moves the atoms and the cell, with the stress corrected for the finite cutoff. With moments it converges badly in VASP at these settings. In our tests on 16 small magnets a tenth of its runs failed, and only four crystals had a result after four or more hours on 16 CPUs. Four elements that it doesn't take here converged in it to energies that seem too low by over 0.1 eV per atom, and a compound could do the same.", "caveats": ["In our tests this functional took one or more elements, which it isn't run on, to energies that seem too low by over 0.1 eV per atom. A compound could do the same."]}, "structure": {"cell": {"a": 6.008}, "sites": [["Ru", "4a", 0, 0, 0], ["Se", "8c", 0.3798, 0.3798, 0.3798]], "relaxed_in": "r²SCAN-L", "starting_structure": "a measured one from the Crystallography Open Database", "before_relaxation": {"space_group": "Pa-3", "cell": {"a": 5.934}, "sites": [["Ru", "4a", 0, 0, 0], ["Se", "8c", 0.3807, 0.3807, 0.3807]]}}, "values": {"volume_Å3_per_atom": 18.07, "density_g_per_cm3": 7.93, "formation_energy_eV_per_atom": -0.473, "band_gap_eV": 0.39, "least_direct_gap_eV": 0.68, "magnetic_order": "none"}, "measured": ["Measured at an unlisted temperature: a = 5.934 Å (Lutz et al., Acta Crystallographica C, 1990; COD 9014395). The relaxed volume is 3.8% larger. In the measured cell, the relaxed fractional coordinates put every atom within 0.01 Å of its measured place."], "notes_on_the_results": {"notes": ["Relaxed RuSe₂: space group Pa-3, 12 atoms in the primitive cell, 18.07 Å³ per atom, 7.93 g/cm³", "Neighbours: Ru has 6 Se at 2.50 Å [RuSe₆ octahedron, angles 85 to 95°]. Se has 3 Ru at 2.50 Å and 1 Se at 2.50 Å.", "Formation energy: −0.473 eV per atom, from hcp Ru (space group P6_3/mmc) and trigonal Se (space group P3_121).", "Magnetism: no moments survive from a start with parallel spins.", "Band gap (r²SCAN-L): 0.39 eV, indirect, from a point near k = (0.4, 0, 0) to Γ. The least direct gap is 0.68 eV, at Γ. Here k is in the reciprocal axes of the conventional cell."]}, "run_times": {"this_calculation": ["VASP, r²SCAN-L single point, 3 runs (12 atoms): from 71 s (3×3×3 k-mesh, spin-polarised, light settings) to 3.3 min (128 k-points) on 4 vCPUs, summing to 7.6 min.", "The learned potential PET-OMat, finite-difference Hessian to precondition DFT's relaxation (12 atoms): 8 s on 4 vCPUs (Intel Xeon).", "VASP, r²SCAN-L relaxation (12 atoms, 54 k-points, 3 steps): 3.0 min on 16 vCPUs (AMD EPYC).", "VASP, r²SCAN-L single point with band energies (12 atoms, 5×5×5 k-mesh, bands at 60 k-points): 2.7 min on 16 vCPUs (AMD EPYC).", "Together these used 2.0 vCPU-hours."]}}